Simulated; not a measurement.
{"formula": "TlInSiF6", "space_group": "P3m1", "property": "relaxed structure and formation energy", "method": {"name": "r²SCAN", "program": "our DFT code", "known_error": "On oxides and halides in our tests, it missed measured formation enthalpies by 0.07 eV per atom and volumes by 1% on average. Its competing phases and elements may have used any of our builds. Put on one zero, their energies agreed within 0.13 meV per atom in nine of ten, but about one magnetic run in fifty ended in another state."}, "notes": ["The values with spin–orbit coupling rest on a further run, with no atom moved. All the others leave it out. In our tests on six compounds, our DFT code and VASP differed by 0.01 eV per atom on average in the coupling's effect on the formation energy.", "The hull is built from a list of measured and predicted phases of these elements, in the same method. Most of those were relaxed by a learned potential and then loosely by DFT, which in a few left the potential's cell as it was.", "Without spin–orbit coupling, which lowers free atoms of Tl, Pb, Bi and Po, the cohesive energy is too high.", "A label such as F1 counts that element's sites, in the structure's order.", "Our list of phases has no other structure of this formula, so none was compared.", "Without spin–orbit coupling, the gap in r²SCAN of a halide of Tl or Pb is typically about 10% too narrow.", "With spin–orbit coupling a gap in r²SCAN is usually too narrow, so it needn't be nearer the real one than the gap without."], "values": {"formation_energy_eV_per_atom": -2.805, "energy_above_hull_meV_per_atom": 10, "cohesive_energy_eV_per_atom": 4.41, "band_gap_eV": 4.38, "gap_is_direct": false, "least_direct_gap_eV": 4.4, "density_g_per_cm3": 5.47, "volume_Å3_per_atom": 15.56, "magnetic_order": "none", "formation_energy_with_spin_orbit_eV_per_atom": -2.78, "band_gap_with_spin_orbit_eV": 4.0, "least_direct_gap_with_spin_orbit_eV": 4.02, "dimensions_of_bonding": 3, "is_polar": true, "nearest_neighbours_Å": {"Si–F": 1.7, "In–F": 2.88, "Tl–F": 2.95}, "neighbours": {"Tl": "12 F (6 at 2.95, 3 at 2.99 and 3 at 3.25 Å) [distorted TlF₁₂ anticuboctahedron]", "In": "12 F (6 at 2.88, 3 at 2.89 and 3 at 3.36 Å)", "Si": "6 F at 1.70 Å [SiF₆ octahedron]", "F1": "1 Si at 1.70 Å, 2 In at 2.89 and 3.36 Å and 2 Tl at 2.95 Å", "F2": "1 Si at 1.70 Å, 2 In at 2.88 Å and 2 Tl at 2.99 and 3.25 Å"}, "shortest_distances_of_other_pairs_Å": {"In–Si": 3.52, "Tl–Si": 3.7, "Tl–In": 3.9}, "lowest_mixture_of_other_formulas": [{"formula": "In2SiF6", "space_group": "Fmmm", "share_of_atoms": 0.5, "formation_energy_eV_per_atom": -2.758, "structure_is_by_analogy": true}, {"formula": "Tl2SiF6", "space_group": "Fm-3m", "share_of_atoms": 0.5, "formation_energy_eV_per_atom": -2.872, "structure_is_from": "the Materials Project"}], "energy_above_that_mixture_meV_per_atom": 10}, "structure": {"cell": {"a": 5.718, "c": 4.946}, "sites": [["Tl", "1a", 0, 0, 0], ["In", "1b", "1/3", "2/3", 0.4183], ["Si", "1c", "2/3", "1/3", 0.6637], ["F", "3d", 0.5253, 0.4747, 0.8579], ["F", "3d", 0.8077, 0.1923, 0.4673]], "relaxed_in": "r²SCAN", "before_relaxation": {"source": "a calculated one from the Alexandria database", "space_group": "P3m1", "cell": {"a": 5.833, "c": 5.068}, "sites": [["Tl", "1a", 0, 0, 0], ["In", "1b", "1/3", "2/3", 0.4266], ["Si", "1c", "2/3", "1/3", 0.6593], ["F", "3d", 0.5261, 0.4739, 0.852], ["F", "3d", 0.8069, 0.1931, 0.4652]]}}, "notes_on_the_results": {"notes": ["DFT reaches this structure both by itself and after a learned potential has taken the relaxation's first steps. No distortion of lower symmetry was looked for, except any that an order of spins or orbitals brings, so the crystal may be unstable against one.", "Through its 12 F, Tl shares faces with 2 Tl, 6 In and 3 Si, and corners with 6 Tl and 3 Si. Through its 12 F, In shares faces with 6 Tl, 2 In and 3 Si, and corners with 6 In and 3 Si. Through its 6 F, Si shares faces with 3 Tl and 3 In, and corners with 3 Tl and 3 In.", "The formation energy is relative to hcp Tl, tetragonal In, diamond Si and F₂ molecules.", "No moments survive from a start with parallel spins.", "The band gap is indirect, from H to K. The least direct gap lies at K."]}, "run_times": {"relaxation_and_ground_state": ["The learned potential PET-MAD, first guess at the structure, which DFT may not use (9 atoms): 17 s on 4 vCPUs (AMD EPYC).", "Our DFT code, r²SCAN single point, 3 runs (9 atoms): from 4 s (48 k-points) to 10 s (80 k-points, spin-polarised) on 4 vCPUs (AMD EPYC), summing to 23 s.", "Our DFT code, r²SCAN relaxation, 2 runs (9 atoms, 8 steps): 17 s (48 k-points) and 20 s (80 k-points) on 4 vCPUs (AMD EPYC).", "Our DFT code, r²SCAN relaxation (9 atoms, 384 k-points, 2 steps): 9 s on 16 vCPUs (Intel Xeon).", "Our DFT code, r²SCAN single point with band energies, 2 runs (9 atoms, 80 k-points): 7 s (bands at 62 k-points) and 10 s (bands at 89 k-points) on 4 vCPUs (AMD EPYC).", "Our DFT code, r²SCAN+SOC single point with band energies (9 atoms, 48 k-points, bands at 12 k-points): 7 s on 4 vCPUs (AMD EPYC).", "Our DFT code, r²SCAN+SOC single point with band energies (9 atoms, 48 k-points, with a search for the band edges over many further k-points): 16 s on 16 vCPUs (Intel Xeon).", "Together these used 13 vCPU-minutes."]}}